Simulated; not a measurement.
{"material": "amorphous Si₉₁Al₉ oxynitride with 73% N", "nominal_atomic_percent": {"Al": 3.7, "N": 42.99, "O": 15.9, "Si": 37.41}, "how_its_cells_were_made": "The learned potential PET-MAD-S 1.6 cooled 6 melts of about 101 atoms (starting temperature 3700 to 4200 K) at 81 to 92 K/ps, with its pressure corrected to DFT's, to 45% of their starting temperature, and then to 300 K in a few ps. VASP, in r²SCAN+rVV10 without spin, then relaxed each glass's atoms and volume at 0 K. Springs kept the hot anions from pairing. So fast a quench leaves more disorder than a real glass has, and the composition may really crystallise or unmix.", "cell": "Number 3 of 6. One cell's values scatter about the glass's.", "atoms_in_the_cell": {"Al": 4, "N": 44, "O": 16, "Si": 38}, "structure": {"method": "A learned potential's quench, last relaxed in r²SCAN+rVV10 by our DFT code.", "cubic_cell_side_angstrom": 10.43, "positions_angstrom": {"Al": [[0.04, 4.01, 3.49], [1.93, 8.27, 8.43], [0.01, 6.62, 1.83], [6.5, 9.48, 5.94]], "N": [[6.17, 5.11, 7.22], [4.25, 7.51, 0.39], [5.92, 2.38, 7.05], [5.65, 0.81, 2.97], [2.15, 9.49, 1.43], [7.28, 1.07, 0.51], [9.63, 4.58, 8.15], [2.49, 4.95, 6.95], [2.38, 5.39, 4.52], [7.07, 7.88, 6.62], [7.52, 0.55, 5.51], [3.29, 1.54, 7.93], [1.81, 5.91, 1.62], [4.51, 6.06, 2.81], [3.35, 9.39, 9.18], [1.58, 4.12, 9.67], [10.2, 0.67, 1.17], [8.47, 9.32, 10.43], [9.47, 2.88, 10.23], [5.24, 10.11, 7.15], [0.16, 3.97, 5.36], [8.98, 6.07, 5.93], [4.64, 6.57, 5.54], [5.16, 3.95, 4.76], [8.33, 10.28, 2.95], [7.93, 1.1, 8.43], [9.2, 2.94, 2.72], [4.34, 4.95, 9.31], [7.13, 5.45, 3.93], [9.31, 6.47, 0.28], [8.02, 3.32, 6.25], [0.57, 9.4, 4.19], [7.18, 5.72, 9.58], [1.09, 3.26, 1.93], [6.97, 2.64, 3.65], [0.61, 8.88, 9.65], [9.16, 7.32, 8.37], [9.71, 5.66, 3.17], [1.96, 7.83, 6.52], [4.73, 8.93, 2.15], [3.09, 10.31, 3.9], [4.37, 0.59, 0.33], [2.12, 2.32, 5.57], [4.86, 7.42, 8.11]], "O": [[2.43, 7.72, 3.45], [1.32, 10.4, 6.75], [5.32, 2.92, 1.65], [10.04, 8.34, 2.06], [6.76, 7.1, 1.55], [6.12, 9.34, 9.44], [4.48, 1.31, 5.32], [7.52, 4.54, 1.48], [1.75, 0.96, 9.97], [8.51, 7.94, 4.15], [6.62, 3.24, 9.47], [2.49, 6.59, 9.03], [0.61, 2.32, 7.86], [3.55, 2.53, 3.31], [5.61, 9.06, 4.55], [9.74, 8.78, 6.37]], "Si": [[7.8, 3.95, 2.98], [7.39, 10.28, 9.53], [2.7, 4.92, 8.61], [1.82, 4.08, 5.59], [4.15, 6.66, 9.43], [0.85, 9.05, 5.88], [10.1, 2.4, 1.42], [7.62, 5.98, 0.78], [1.98, 9.26, 3.14], [7.3, 0.97, 3.84], [9.54, 8.14, 9.81], [1.69, 4.4, 0.92], [9.47, 9.03, 3.44], [5.22, 2.73, 3.39], [0.11, 3.39, 8.98], [3.77, 9.22, 0.73], [6.03, 4.64, 8.87], [9.33, 4.44, 6.38], [7.89, 2.29, 9.74], [0.99, 10.17, 0.36], [7.52, 1.73, 6.78], [5.57, 1.36, 1.28], [2.9, 6.42, 5.9], [2.78, 6.19, 3.05], [8.62, 0.02, 1.29], [8.83, 5.82, 9.05], [8.73, 7.55, 6.75], [6.27, 3.77, 6.12], [5.37, 5.57, 4.24], [3.11, 1.5, 4.46], [4.9, 9.09, 8.39], [8.58, 6.3, 4.26], [1.77, 1.51, 7.04], [5.16, 7.33, 1.81], [4.7, 1.25, 6.92], [4.74, 9.86, 3.52], [3.26, 0.71, 9.44], [5.79, 6.76, 6.83]]}}, "density": {"method": "The volume that VASP's r²SCAN+rVV10 gave after the learned potential's quench.", "known_error": "It was 4% from the measured density (root mean square) in 45 oxide glasses and dense films.", "g_per_cm3": 3.0}, "thermal_conductivity": {"method": "Calculated by the harmonic theory of Allen and Feldman, in r²SCAN+rVV10 without spin, by our plane-wave PAW DFT code. That relaxed the cell's atoms again at its volume, to 0.003 eV/Å, and found its force constants by perturbation theory, at 500 eV and Γ. They were interpolated to 4×4×4 wavevectors, with the long-ranged forces of the Born charges. A mode's diffusivity sums its couplings to the others by the heat flux, and we gave that sum's delta function a Gaussian's standard deviation of 1.7 meV, which is four spacings of the lower half of the modes. The modes have Bose–Einstein statistics, and the structure is frozen at every temperature. Anharmonicity, the long free paths of sound waves, any electrons' heat and a film's interfaces are left out.", "known_error": "It usually reads low, and it failed its check on films. For about 55 bulk oxide glasses at room temperature, it gave a median 0.8 of the measured value, and 0.65 to 1.1 for eight in ten. About a quarter of those were measured as diffusivities, which we multiplied by our own heat capacities. For 19 oxide and nitride films the median was 0.8 too, but that range was 0.5 to 1.6, and it predicted the changes between one laboratory's films no better than assuming none. In–Zn and In–Ga–Zn oxides read 0.45 to 0.75, and no oxide of Hf or Zr could be checked. Other temperatures are nearly unchecked, and the cold values can be much lower still, as Si₃N₄'s was at 100 K.", "cautions": ["Some of these results are doubtful; see the notes after them."], "at_300_k_w_per_m_k": 1.4, "along_x_y_and_z_at_300_k_w_per_m_k": [1.32, 1.36, 1.51], "by_temperature_w_per_m_k": {"100 K": 0.509, "150 K": 0.829, "200 K": 1.08, "250 K": 1.26, "300 K": 1.4, "400 K": 1.58, "500 K": 1.7, "600 K": 1.77}, "notes_on_the_results": {"cautions": ["In this cell, halving or doubling the Gaussian changes the value at 100 K by 19%."]}}, "dielectric_response": {"method": "Perturbation theory in r²SCAN+rVV10 by our DFT code, on a shifted 2×2×2 mesh, with the ions' part from the harmonic modes at Γ. One soft mode can dominate that part in a cell.", "known_error": "These weren't themselves checked against measurements. In 356 oxide cells both constants were a median 2% above those of a method in VASP, whose static constant erred by about 25% against measured oxides. That one was 1.6 to 1.8 times too high for five of nine films with much La or Zr, and only 0.4 to 0.6 of the four highest measured constants, those of Nb₂O₅, SrTa₂O₆, LaLuO₃ and a bismuth borate.", "electronic_dielectric_constant": 3.72, "static_dielectric_constant": 7.76, "mean_born_charges_e": {"Al": 2.74, "N": -2.35, "O": -2.0, "Si": 3.28}}, "run_times": ["r²SCAN+rVV10 relaxation, perturbation theory with a field and Allen–Feldman sums in our DFT code (102 atoms): 351 s on 16 vCPUs (AMD EPYC)."]}